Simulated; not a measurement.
{"formula": "Na2CuP2O7", "space_group": "C2/c", "property": "surface energy and band edges", "of": {"face": "(1 0 0)", "termination": "Na, with O at 0.53 Å beneath it as cut"}, "method": {"name": "r²SCAN on a slab, with HSE06 for the band edges that are marked so", "program": "dft", "known_error": "Magnets with a gap are untested, and on ten faces of other crystals ionisation energies were on average 0.8 eV too low in r²SCAN and 0.4 eV off in HSE06, and up to 1.7 and 1.1 too low."}, "notes": ["The slab was started in the crystal's magnetic order, and no other was tried at the face.", "The band edges are the crystal's own, and leave out the face's states in the gap.", "The moments are sizes, for each element's outermost atoms, however deep those lie. Each is within a sphere whose radius is about 0.4 of its atom's shortest bond, so a change in that bond at the face changes the value by that alone.", "The cut breaks 26.1 Na–O (2.32 to 2.61 Å) bonds per nm², for the two new faces together.", "The slab's atoms weren't shaken in DFT, so any distortion that orders the orbitals at the face may have been missed. In our tests with a U on six faces whose ions have a choice of orbitals, shaking lowered two surface energies, by 12 and 23%.", "The slab is bare and stoichiometric. A learned potential (PET-OMat) chose its cut and starting positions, from which r²SCAN relaxed it, with its middle held. A reconstruction may have been missed.", "The remaining notes are on the crystal's structure and ground state.", "r²SCAN can choose the wrong magnetic order, or give one to a crystal that really has none."], "caution": "The crystal's structure or ground state is in some doubt; see the notes after the results.", "structure": {"cell": {"a": 14.594, "b": 5.749, "c": 7.984, "beta": 114.61}, "sites": [["Na", "8f", 0.2289, 0.1397, 0.2984], ["Cu", "4a", 0, 0, 0], ["P", "8f", 0.1052, 0.342, 0.8443], ["O", "4e", 0, 0.5179, 0.25], ["O", "8f", 0.1015, 0.2159, 0.0101], ["O", "8f", 0.1086, 0.1687, 0.6996], ["O", "8f", 0.1892, 0.4848, 0.3985]], "relaxed_in": "r²SCAN", "starting_structure": "a measured one from the Crystallography Open Database", "slab": {"atoms": 72, "thickness_A": 19.9, "surface_cell": {"a": 5.75, "b": 7.98, "gamma": 90.0}}}, "values": {"surface_energy_J_per_m2": 0.53, "ionisation_energy_eV": 5.46, "electron_affinity_eV": 3.47, "ionisation_energy_hse06_eV": 6.68, "electron_affinity_hse06_eV": 2.37, "gap_at_face_eV": 1.82, "filled_surface_states_above_valence_top_eV": 0.17, "tensile_surface_stress_averaged_over_directions_N_per_m": -0.8, "outer_atoms_move_out_from_slab_middle_A": {"Na": {"least": -0.59, "greatest": -0.44}}, "moment_within_spheres_of_topmost_atoms_μB": {"Cu": 0.69}, "their_moment_within_spheres_in_the_crystal_μB": {"Cu": 0.7}}, "ground_state": {"method": "r²SCAN", "program": "dft", "energy_above_hull_meV_per_atom": 0, "magnetic_order": "antiferromagnetic"}, "notes_on_the_results": {"notes": ["The remaining notes are on the crystal's structure and ground state.", "Without a U, the gap in r²SCAN of a compound with moments on an open d shell can be several times too narrow."]}, "run_times": {"this_property": ["The learned potential PET-OMat, first guess at the structure, which DFT may not use (24 atoms): 8 s on 4 vCPUs (AMD EPYC).", "The learned potential PET-OMat, screening and relaxations of candidate slabs, 3 runs (at most 96 atoms): from 3.0 min (1 face) to 20 min (15 faces) on 16 vCPUs, summing to 26 min.", "r²SCAN relaxation in a fixed cell, 5 runs (spin-polarised, cell with vacuum): from 72 s (72 atoms, 9 k-points, 7 steps) to 5.8 min (96 atoms, 6 k-points, 27 steps) on 16 vCPUs, summing to 12 min.", "r²SCAN single point, 10 runs (spin-polarised): from 8 s (24 atoms, 45 k-points) to 2.9 min (144 atoms, 12 k-points, cell with vacuum) on 16 vCPUs (AMD EPYC), summing to 7.8 min.", "r²SCAN single point with band energies, 3 runs (spin-polarised): from 9 s (24 atoms, 30 k-points, bands at 1 k-point) to 3.4 min (144 atoms, 12 k-points, bands at 17 k-points, cell with vacuum) on 16 vCPUs, summing to 5.1 min.", "HSE06 single point with band energies (24 atoms, 30 k-points, bands at 4 k-points, spin-polarised): 62 s on 16 vCPUs (AMD EPYC).", "HSE06 single point, 2 runs (6 k-points, spin-polarised, cell with vacuum): 2.3 min (48 atoms) and 12 min (96 atoms) on 16 vCPUs.", "Together these used 18 vCPU-hours.", "These runs were for 3 cuts of its faces together."]}}